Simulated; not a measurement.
{"property": "binding energies and charge levels of a defect pair", "host": "4H-SiC", "formula": "SiC", "space_group": "P6_3mc", "defect": "Al on a site of Si next to O on a site of C", "symbol": "Al_Si–O_C", "method": "The defects' values and the gaps are calculated by DFT, and not measured. The main ones are the hybrid HSE06's, with r²SCAN's beside them where those were obtained. The program is the DFT code, a plane-wave PAW code, at 420 eV, with one mean-value k-point in each supercell. In every functional the cell is held at r²SCAN's lattice, and the host's sites and the distances between them are r²SCAN's. At each charge r²SCAN relaxed many starts in the small cell (sites, bonds made or broken, spins and random moves), and the best of those in the main cell. HSE06 then relaxed the best few at the charges that might be stable, with further starts where a carrier might settle on one atom. In the main cell the lowest states' energies add r²SCAN's change from that k-point to a 2×2×2 mesh. Charged cells have Kumagai and Oba's correction (Phys. Rev. B 89, 195205), by our own code, with the static permittivity. Band edges are the perfect crystal's in the same functional, a hybrid's from a coarse mesh plus r²SCAN's change to a fine one, and they aren't shifted to the measured gap. As a check of the size, r²SCAN's lowest structures were relaxed again in the large cell. There is no spin–orbit coupling, dispersion term or vibrational energy. Each run's spin is collinear and fixed. Open shells with no net spin were tried only on dangling bonds in a covalent crystal, or where some moments had turned over by themselves. Holes on separate anions were mostly tried only with parallel spins, so their net spin is undecided.", "known_error": "Against 60 measured levels of pairs, most of them in Si and none a deep one in an oxide, this method's HSE06 missed by 0.09 eV on average and by at most 0.42, so close levels or spins may be in the wrong order, and 14 of the 60 came out metastable or at or beyond a band's edge. Against 18 measured binding energies HSE06 missed by 0.21 eV on average and by at most 0.74, nearly always binding too strongly. Other functionals' values weren't checked against measurements. Levels in wide-gap oxides and nitrides are probably less sure, since they move with the share of exact exchange. The large cell moved about 95% of r²SCAN's levels and bindings by 0.09 eV or less, though it tends to move a layered host's further. Searching 61 defects again, with three times the random moves, found a lower state in HSE06 for 5 of them, by 0.2 to 0.5 eV, and at 7 of 183 stable charges.", "definitions": "The two parts are nearest neighbours of their kinds of site, and an interstitial lies beside its partner or on an atom beside it. A binding energy is the separate parts' energy less the pair's, so it's positive where they attract. At a fixed charge the parts share it in the cheapest way that their counted states allow, which may leave a hole (h⁺) or an electron (e⁻) to the crystal. At a given Fermi level each has its own stable charge, and electrons come and go at that level. A neutral defect is the lowest of its neutral state and its charged ones with their carriers given to the crystal, at the band's edge or self-trapped. Each charge has the lowest sites, shape and spin that were found for it, so a level may join states on unlike sites. Levels are thermodynamic. Stable charges, structures and unlabelled values are HSE06's. A level at or just beyond an edge is of a localised state, and may lie inside the real gap, above all where HSE06's is too narrow. Another functional's values are for the same charges, from its own valence band, and may lie outside its own gap. They're left out where no such state was obtained in it, or its lowest isn't counted. A state isn't counted if a carrier has over 30% of its weight spread on the far half of the atoms, so shallow, hydrogen-like levels are missing, and such a donor or acceptor shows as charged across the gap. Nor is one in which the host breaks down at an extreme charge, by joining its anions with more holes than the parts bring or by further atoms leaving their sites, though most that have a milder charge's shape do count, as do most pairs with v_O at +2. Such states weren't searched in full. A state's energy is its cell's less the perfect cell's, with its electrons exchanged at the valence band's top and no reservoir for its atoms. Its nearest atoms are in Å from its middle. An atom's moment is the spin in its share of the cell, which can be a neighbour's dangling bond's. A small v is a vacancy.", "notes_with_values_in_HSE06_unless_they_name_another_method": [], "band_gap_eV": {"HSE06": 3.14, "r2SCAN": 2.6}, "binding_energies": {"at_fixed_charge": [{"reaction": "Al_Si(-1) + O_C(+2) → Al_Si–O_C(+1)", "binding_eV": {"HSE06": 1.82, "r2SCAN": 1.79, "r2SCAN_in_the_large_cell": 1.77}}, {"reaction": "Al_Si(-1) + O_C(+1) → Al_Si–O_C(0)", "binding_eV": {"HSE06": 1.31, "r2SCAN": 1.31, "r2SCAN_in_the_large_cell": 1.32}}, {"reaction": "Al_Si(-1) + O_C(0) → Al_Si–O_C(-1)", "binding_eV": {"HSE06": 0.75, "r2SCAN": 0.81, "r2SCAN_in_the_large_cell": 0.84}}], "by_fermi_level_in_HSE06": [{"fermi_level": "the valence band's top", "reaction": "Al_Si(0) + O_C(+2) + e⁻ → Al_Si–O_C(+1)", "binding_eV": {"HSE06": 1.66}}, {"fermi_level": "mid-gap", "reaction": "Al_Si(-1) + O_C(+2) → Al_Si–O_C(+1)", "binding_eV": {"HSE06": 1.82}}, {"fermi_level": "the conduction band's bottom", "reaction": "Al_Si(-1) + O_C(0) → Al_Si–O_C(-1)", "binding_eV": {"HSE06": 0.75}}], "between_neutral_defects_in_HSE06": {"binding_eV": {"HSE06": 3.48}, "with_their_carriers_in_the_crystal": []}, "further_apart_in_r2SCAN": {"charge": 1, "about": "Some pairings beyond nearest neighbours, on the nearest pair's kinds of site, each relaxed once at its spin, with no search. A negative energy means that it's bound more strongly.", "pairings": [{"sites_apart_Å": 3.61, "energy_above_the_nearest_pair_eV": {"r2SCAN": 1.01}}]}}, "stable_charges_in_HSE06": [1, 0, -1], "charge_transition_levels": [{"transition": "(+1/0)", "above_valence_band_eV": {"HSE06": 2.62, "r2SCAN": 2.17, "r2SCAN_in_the_large_cell": 2.14}, "below_conduction_band_in_HSE06_eV": 0.52}, {"transition": "(0/-1)", "above_valence_band_eV": {"HSE06": 2.9, "r2SCAN": 2.47, "r2SCAN_in_the_large_cell": 2.43}, "below_conduction_band_in_HSE06_eV": 0.24}], "parts_alone": {"Al_Si": {"stable_charges_in_HSE06": [0, -1], "charge_transition_levels": [{"transition": "(0/-1)", "above_valence_band_eV": {"HSE06": 0.16}, "below_conduction_band_in_HSE06_eV": 2.98}]}, "O_C": {"stable_charges_in_HSE06": [2, 1, 0], "charge_transition_levels": [{"transition": "(+2/+1)", "above_valence_band_eV": {"HSE06": 2.12, "r2SCAN": 1.69, "r2SCAN_in_the_large_cell": 1.68}, "below_conduction_band_in_HSE06_eV": 1.02}, {"transition": "(+1/0)", "above_valence_band_eV": {"HSE06": 2.33, "r2SCAN": 1.97, "r2SCAN_in_the_large_cell": 1.96}, "below_conduction_band_in_HSE06_eV": 0.81}]}}, "states": [{"method": "HSE06, with r²SCAN's change to the finer mesh in its energy", "charge": 1, "stable_for_fermi_levels_eV": [0.0, 2.62], "net_spin_μB": 0, "structure": "One Al lies on a 4-fold site of Si, with 3 C at 1.94 to 1.95 Å and 1 O at 2.09 Å. One O lies on a 4-fold site of C, with 3 Si at 1.94 to 1.96 Å and 1 Al at 2.09 Å. Those two atoms are 2.09 Å apart.", "energy_eV": {"HSE06": -218.878}, "of_which_Kumagai_Oba_correction_eV": 0.158, "nearest_atoms": ["Al 0.00 0.99 0.34", "O 0.00 -0.99 -0.34", "C 1.62 1.82 -0.33", "C -1.61 1.82 -0.33", "Si -1.61 -1.82 0.35", "Si 1.62 -1.82 0.35", "C 0.00 0.88 2.28", "Si 0.00 -0.89 -2.30"], "next_state_found": {"method": "HSE06, with r²SCAN's change to the finer mesh in its energy", "higher_by_eV": {"HSE06": 0.08}, "net_spin_μB": 0, "structure": "One Al lies on a 4-fold site of Si, with 3 C at 1.94 Å and 1 O at 2.08 Å. One O lies on a 4-fold site of C, with 3 Si at 1.94 to 1.98 Å and 1 Al at 2.08 Å. Those two atoms are 2.08 Å apart."}}, {"method": "HSE06, with r²SCAN's change to the finer mesh in its energy", "charge": 0, "stable_for_fermi_levels_eV": [2.62, 2.9], "net_spin_μB": 1, "structure": "One Al lies on a 4-fold site of Si, with 1 O at 1.94 Å and 3 C at 1.95 to 1.97 Å. One O lies 0.46 Å from a 4-fold site of C, with 2 Si at 1.77 to 1.78 Å and 1 Al at 1.94 Å. Those two atoms are 1.94 Å apart. Its largest moments, in μB, are 0.45 on Si and 0.11 on O.", "energy_eV": {"HSE06": -216.257}, "of_which_Kumagai_Oba_correction_eV": 0, "nearest_atoms": ["Al 0.18 0.86 0.42", "O -0.18 -0.86 -0.42", "Si 0.13 -0.93 -2.16", "Si -1.42 -1.83 0.40", "C -1.42 1.77 -0.22", "C 1.81 1.73 -0.23", "C 0.21 0.81 2.38", "Si 1.96 -1.92 0.55"]}, {"method": "HSE06, with r²SCAN's change to the finer mesh in its energy", "charge": -1, "stable_for_fermi_levels_eV": [2.9, 3.14], "net_spin_μB": 0, "structure": "One Al lies on a 4-fold site of Si, with 1 O at 1.92 Å and 3 C at 1.98 to 2.02 Å. One O lies 0.77 Å from a 4-fold site of C, with 2 Si at 1.70 to 1.75 Å and 1 Al at 1.92 Å. Those two atoms are 1.92 Å apart.", "energy_eV": {"HSE06": -213.355}, "of_which_Kumagai_Oba_correction_eV": 0.171, "nearest_atoms": ["Al 0.33 0.75 0.50", "O -0.33 -0.75 -0.50", "Si 0.19 -0.91 -2.11", "Si -1.33 -1.81 0.47", "C 1.92 1.74 -0.15", "C 0.31 0.82 2.48", "C -1.30 1.77 -0.12", "C -2.86 -0.93 -0.11", "C -1.29 -1.84 -2.69"], "next_state_found": {"method": "HSE06, with r²SCAN's change to the finer mesh in its energy", "higher_by_eV": {"HSE06": 0.04}, "net_spin_μB": 0, "structure": "One Al lies on a 4-fold site of Si, with 1 O at 1.94 Å and 3 C at 1.95 to 1.96 Å. One O lies 0.33 Å from a 4-fold site of C, with 2 Si at 1.78 to 1.79 Å and 1 Al at 1.94 Å. Those two atoms are 1.94 Å apart. Of the host's other atoms, these have drawn together: Si–Si from 3.08 to 2.52 Å, Si–Si from 3.08 to 2.50 Å and Si–Si from 3.08 to 2.52 Å."}}], "search": {"charges_tried": [-3, -2, -1, 0, 1, 2, 3], "r2SCAN_relaxations_in_the_small_cell": 343, "r2SCAN_relaxations_in_the_main_cell": 29, "HSE06_relaxations": 14}, "host_crystal": {"lattice": "relaxed in r²SCAN", "primitive_cell_Å": ["3.0775 0.0000 0.0000", "-1.5388 2.6652 0.0000", "0.0000 0.0000 10.0765"], "atoms_Å": ["Si 0.0000 0.0000 10.0762", "Si 0.0000 0.0000 5.0380", "Si 0.0000 1.7768 2.5194", "Si 1.5388 0.8884 7.5577", "C 0.0000 0.0000 1.8885", "C 0.0000 0.0000 6.9268", "C 0.0000 1.7768 4.4143", "C 1.5388 0.8884 9.4526"], "static_permittivity_in_r2SCAN_xx_yy_zz": [9.7, 9.7, 10.4], "supercells": {"small": {"atoms": 96, "nearest_image_Å": 10.7}, "main": {"atoms": 160, "nearest_image_Å": 12.3, "matrix": [[0, 4, 0], [2, -1, -1], [-5, -2, 0]], "k_point": [0.188, 0.145, 0.25]}, "large": {"atoms": 320, "nearest_image_Å": 15.9}}}, "run_times": ["search of many r²SCAN relaxations, four at a time, in the small cell, 11 runs (96 atoms): 637 to 1,185 s each on 16 vCPUs (AMD EPYC, Intel Xeon).", "r²SCAN relaxation, in the main cell, 31 runs: 28 to 160 s each on 8 vCPUs (AMD EPYC, Intel Xeon).", "HSE06 band edges, in the primitive cell (8 atoms): 8 s on 32 vCPUs (AMD EPYC).", "r²SCAN band edges, in the primitive cell, 2 runs (8 atoms): 6 to 10 s each on 32 vCPUs (AMD EPYC).", "HSE06 relaxation, in the main cell, 15 runs: 5 to 13 s each on one H100.", "r²SCAN single point, in the main cell on 2×2×2 k-points, 22 runs: 25 to 82 s each on 16 vCPUs (AMD EPYC).", "r²SCAN single point, in the main cell, 8 runs: 22 to 41 s each on 8 vCPUs (AMD EPYC).", "r²SCAN relaxation, in the large cell: 31 s on 32 vCPUs (AMD EPYC).", "r²SCAN relaxation, in the large cell, 3 runs: 4 to 6 s each on one H100."]}